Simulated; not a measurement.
{"formula": "Rb2Ti4O9", "space_group": "C2/m", "property": "relaxed structure and formation energy", "method": {"name": "r²SCAN", "program": "dft", "known_error": "On oxides and halides in our tests, it missed measured formation enthalpies by 0.07 eV per atom and volumes by 1% on average. Its competing phases and elements may have used any of our builds. Put on one zero, their energies agreed within 0.13 meV per atom in nine of ten, but about one magnetic run in fifty ended in another state."}, "notes": ["A learned potential took the relaxation's first steps, and DFT finished it. No distortion of lower symmetry was looked for, except any that an order of spins or orbitals brings, so the crystal may be unstable against one.", "The hull is built from a list of measured and predicted phases of these elements, in the same method. Most of those were relaxed by a learned potential and then loosely by DFT, which in a few left the potential's cell as it was.", "In our tests the cohesive energies of 22 transition metals missed by 0.4 eV per atom on average, and a compound carries its elements' errors in proportion.", "A label such as Rb1 counts that element's sites, in the structure's order.", "The formation energy is relative to bcc Rb, ω-Ti (lower in r²SCAN than its usual form) and O₂ molecules.", "Our list of phases has no other structure of this formula, so none was compared.", "In a wide-gap oxide of Ti, V, Nb, Ta, Mo or W, the gap in r²SCAN is typically 0 to 15% below the measured edge of absorption, by our tests."], "structure": {"cell": {"a": 19.095, "b": 3.794, "c": 12.07, "beta": 106.6}, "sites": [["Rb", "4i", 0.0205, 0, 0.331], ["Rb", "4i", 0.0839, 0, 0.0825], ["Ti", "4i", 0.2537, 0, 0.8342], ["Ti", "4i", 0.2952, 0, 0.6035], ["Ti", "4i", 0.3347, 0, 0.3756], ["Ti", "4i", 0.373, 0, 0.1394], ["O", "4i", 0.1544, 0, 0.8565], ["O", "4i", 0.1942, 0, 0.6414], ["O", "4i", 0.2305, 0, 0.4217], ["O", "4i", 0.2668, 0, 0.2001], ["O", "4i", 0.3145, 0, 0.9735], ["O", "4i", 0.3348, 0, 0.7565], ["O", "4i", 0.3727, 0, 0.5374], ["O", "4i", 0.4094, 0, 0.3172], ["O", "4i", 0.459, 0, 0.1215]], "relaxed_in": "r²SCAN", "before_relaxation": {"source": "a calculated one from the Materials Cloud three-dimensional crystals database, as copied in the data set Massive Atomic Diversity", "space_group": "C2/m", "cell": {"a": 19.047, "b": 3.787, "c": 12.006, "beta": 106.97}, "sites": [["Rb", "4i", 0.0198, 0, 0.33], ["Rb", "4i", 0.0853, 0, 0.0801], ["Ti", "4i", 0.2532, 0, 0.8337], ["Ti", "4i", 0.295, 0, 0.6038], ["Ti", "4i", 0.3349, 0, 0.3765], ["Ti", "4i", 0.3732, 0, 0.1409], ["O", "4i", 0.1535, 0, 0.8551], ["O", "4i", 0.1935, 0, 0.6403], ["O", "4i", 0.2305, 0, 0.4213], ["O", "4i", 0.2671, 0, 0.2007], ["O", "4i", 0.3139, 0, 0.9747], ["O", "4i", 0.3344, 0, 0.7582], ["O", "4i", 0.373, 0, 0.5394], ["O", "4i", 0.4102, 0, 0.3191], ["O", "4i", 0.4593, 0, 0.1222]]}}, "values": {"formation_energy_eV_per_atom": -3.107, "energy_above_hull_meV_per_atom": 0, "cohesive_energy_eV_per_atom": 6.16, "band_gap_eV": 3.55, "gap_is_direct": false, "least_direct_gap_eV": 3.63, "density_g_per_cm3": 4.01, "volume_Å3_per_atom": 13.97, "magnetic_order": "none", "dimensions_of_bonding": 3, "is_polar": false, "nearest_neighbours_Å": {"Ti–O": 1.72, "Rb–O": 2.81}, "neighbours": {"Rb1": "6 O (2 at 2.81, 2 at 2.90 and 2 at 3.11 Å) [1 more O at 3.46 Å]", "Rb2": "8 O at 2.84 to 3.19 Å [2 more O at 3.37 Å]", "Ti1": "6 O (5 at 1.75 to 2.03 and 1 at 2.28 Å) [TiO₆ octahedron, uneven bonds, angles 76 to 105°]", "Ti2 and Ti3": "6 O at 1.76 to 2.21 Å [TiO₆ octahedron, uneven bonds, angles 77 to 107°]", "Ti4": "6 O (1 at 1.72, 4 at 1.97 to 2.06 and 1 at 2.34 Å) [TiO₆ octahedron, uneven bonds, angles 75 to 106°]", "O1": "3 Ti (2 at 1.97 and 1 at 1.99 Å)", "O2, O3 and O4": "4 Ti at 1.96 to 2.34 Å", "O5": "2 Ti at 1.75 and 2.00 Å (173° apart) and 2 Rb at 2.93 Å", "O6 and O8": "2 Ti (1 at 1.76 to 1.78 and 1 at 2.03 to 2.06 Å) (109 to 110° apart) and 2 Rb at 2.81 to 2.84 Å", "O7": "2 Ti at 1.87 and 1.88 Å (109° apart) and 2 Rb at 2.90 Å", "O9": "1 Ti at 1.72 Å and 6 Rb (2 at 3.03, 2 at 3.11 and 2 at 3.19 Å)"}, "shortest_distances_of_other_pairs_Å": {"Ti–Ti": 3.05, "Rb–Rb": 3.25, "Rb–Ti": 3.53}, "lowest_mixture_of_other_formulas": [{"formula": "Rb2Ti6O13", "space_group": "C2/m", "share_of_atoms": 0.7, "formation_energy_eV_per_atom": -3.185, "structure_is_from": "the Materials Project"}, {"formula": "Rb2Ti2O5", "space_group": "C2/m", "share_of_atoms": 0.3, "formation_energy_eV_per_atom": -2.904, "structure_is_by_analogy": true}], "energy_above_that_mixture_meV_per_atom": -7}, "notes_on_the_results": {"notes": ["Through its 6 O, Ti1 shares edges with 5 Ti, and corners with 3 Ti (Ti–O–Ti 152 to 173°). Through their 6 O, Ti2 and Ti3 each share edges with 6 Ti, and corners with 2 Ti (Ti–O–Ti 149 to 151°). Through its 6 O, Ti4 shares edges with 3 Ti, and corners with 3 Ti (Ti–O–Ti 148 to 173°). That count leaves out Rb.", "The relaxed crystal is itself among the listed phases, one from Alexandria.", "No moments survive from a start with parallel spins.", "The band gap is indirect, from a point near k = (0.98, 0.43, −0.01) to the zone-boundary point k = (1, 0, 0). The least direct gap lies at a point near k = (1, 0, −0.22). Here k is in the reciprocal axes of the conventional cell."]}, "run_times": {"relaxation_and_ground_state": ["The learned potential PET-MAD, first guess at the structure, which DFT may not use (30 atoms): 10 s on 4 vCPUs (AMD EPYC).", "r²SCAN single point, 2 runs (30 atoms): 24 s (24 k-points, spin-polarised) and 44 s (120 k-points) on 4 vCPUs (Intel Xeon 6975P-C).", "r²SCAN relaxation (30 atoms, 24 k-points, 6 steps): 44 s on 4 vCPUs (Intel Xeon Platinum 8259CL).", "r²SCAN single point with band energies, 2 runs (30 atoms, 24 k-points): 28 s (bands at 29 k-points) and 31 s (bands at 63 k-points) on 4 vCPUs (Intel Xeon 6975P-C).", "Together these used 12 vCPU-minutes."]}}